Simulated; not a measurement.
{"formula": "BaTl4", "space_group": "C2/m", "property": "electric field gradients and quadrupole couplings", "method": {"name": "r²SCAN", "program": "dft", "known_error": "In our tests on 74 crystals, 83 quadrupole couplings of various elements lay typically 10% from the measured ones, and within 25% four times in five, though small ones can be far off."}, "notes": ["The gradients are for atoms at rest. Vzz is the tensor's principal value of largest size. A coupling is the size of eQVzz/h, for the isotope's tabulated quadrupole moment Q (Stone, IAEA, INDC(NDS)-0833, 2021). A site's number counts its element's sites in the structure's order.", "Spin–orbit coupling is left out, which can move the gradients at and beside Tl. In our tests it moved some heavy elements' by next to nothing, and Bi's in Bi₂Se₃ by over half.", "We haven't compared a gradient at Tl1, Tl2, Tl3 and Tl4 with measurement, so the known error doesn't cover it."], "caution": "Some of these results are doubtful; see the notes after them.", "values": {"sites": {"Ba": {"Vzz_1e21_V_per_m2": 1.19, "asymmetry": 0.91, "Vzz_axis": "at 67° to its shortest bond (to Tl)", "isotope": "137Ba", "quadrupole_coupling_size_MHz": 6.81, "highest_NQR_line_MHz": 3.84}, "Tl1": {"Vzz_1e21_V_per_m2": -21.0, "asymmetry": 0.73}, "Tl2": {"Vzz_1e21_V_per_m2": 16.8, "asymmetry": 0.95}, "Tl3": {"Vzz_1e21_V_per_m2": 7.7, "asymmetry": 0.95}, "Tl4": {"Vzz_1e21_V_per_m2": -11.3, "asymmetry": 0.67}}}, "structure": {"cell": {"a": 12.566, "b": 5.415, "c": 10.564, "beta": 115.9}, "sites": [["Ba", "4i", 0.1802, 0, 0.2107], ["Tl", "4i", 0.1277, 0, 0.822], ["Tl", "4i", 0.1535, 0, 0.5413], ["Tl", "4i", 0.4046, 0, 0.0522], ["Tl", "4i", 0.4484, 0, 0.6151]], "relaxed_in": "r²SCAN", "starting_structure": "a measured one from the Crystallography Open Database"}, "ground_state": {"method": "r²SCAN", "program": "dft", "energy_above_hull_meV_per_atom": 3, "magnetic_order": "none"}, "notes_on_the_results": {"notes": ["At Ba, a coarser mesh of k-points changes the gradient by 5%.", "At Tl1, Tl2, Tl3 and Tl4, a coarser mesh of k-points may change the gradient by up to a quarter, or by 0.04 × 10²¹ V/m² where it is small.", "Where the asymmetry is near 1, Vzz's sign and axis say little.", "The remaining notes are on the crystal's structure and ground state.", "Learned potentials relaxed some other structures of this formula and put them higher, and DFT didn't calculate them, so one may still be lower."]}, "run_times": {"this_property": ["r²SCAN single point with electric field gradients, 2 runs (10 atoms): 16 s (576 k-points) and 26 s (1,344 k-points) on 16 vCPUs (AMD EPYC)."]}}